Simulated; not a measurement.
{"formula": "RbAl2F7", "space_group": "P2/m", "property": "Bader charges", "method": {"name": "r²SCAN, with Bader's analysis of the density", "program": "our DFT code", "known_error": "In our tests on over 100 crystals, our DFT code's and VASP's mean charges of an element differed by 0.01 e in the median, and by about 0.3 e at most, in perchlorates, where our DFT code's match a calculation with all the electrons."}, "notes": ["A Bader charge is not an oxidation state: in a salt it's usually smaller, and in an alloy it also counts how the atoms share the space.", "Our own script averages the atoms' charges, and gives any maximum of the density on a bond between two like atoms of a non-metal or metalloid to those atoms.", "The remaining notes are on the crystal's structure and ground state.", "The gap of a halide in r²SCAN is typically 25 to 35% too narrow, by our tests."], "structure": {"cell": {"a": 5.811, "b": 3.645, "c": 6.78, "beta": 102.46}, "sites": [["Rb", "1a", 0, 0, 0], ["Al", "2n", 0.3111, 0.5, 0.6073], ["F", "1f", 0, 0.5, 0.5], ["F", "2m", 0.3082, 0, 0.5949], ["F", "2n", 0.2737, 0.5, 0.8511], ["F", "2n", 0.3652, 0.5, 0.3438]], "relaxed_in": "r²SCAN", "starting_structure": "a calculated one from the Alexandria database"}, "values": {"mean_charges_e": {"Rb": 0.93, "Al": 2.65, "F": -0.89}, "mean_basin_volumes_Å3": {"Rb": 27.1, "Al": 3.0, "F": 14.8}}, "ground_state": {"method": "r²SCAN", "program": "our DFT code", "energy_above_hull_meV_per_atom": 42, "magnetic_order": "none"}, "notes_on_the_results": {"notes": ["The basins leave out 2% of the cell, where the density is under 0.001 electrons per bohr³."]}, "run_times": {"this_property": ["Our DFT code, r²SCAN single point with Bader charges (10 atoms, 280 k-points): 27 s on 4 vCPUs (Intel Xeon)."]}}